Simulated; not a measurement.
{"formula": "Rb2Pa(PO4)2", "space_group": "P-3", "property": "orbital make-up of the electronic states", "method": {"name": "r²SCAN, with Löwdin's projections of the states", "program": "our DFT code", "known_error": "In our tests on 61 crystals, our DFT code and VASP agreed within 0.05 eV on a centre and 1 point on a share nine times in ten, but another choice of orbitals often changes a share by 10 to 60% of itself, and typically moves a centre by 0.1 eV, or by 0.3 for an early metal's d and 0.7 for a metal's p."}, "notes": ["Our DFT code projects the states on free atoms' orbitals, made orthogonal by Löwdin's method, and our own script averages over energy, so counts and shares are approximate.", "A shell's centre is the mean energy of the middle 80% of its filled states, over all its element's atoms, and its marks are the means around their 10% and 90% points. Its count includes its share of the bonds, so a formally empty shell has one too.", "What a shell has below the lowest energy that is counted, as in the 2s bands of N, O and F, is left out, so its count can be short.", "Energies are from the valence-band top, and states are counted down to −12 eV, or −17 for Rb 4p. A shell may have gaps between its marks, so its centre is a mean and needn't be a level. Weight in a distant band can pull a mark far out, and the centre too.", "In reality the 5f states of Pa are much changed by spin–orbit coupling and by correlation, which are left out, so their figures are only a rough guide.", "The shares of the highest filled and the lowest empty state are means over any states that are degenerate with them. Those within 0.3 eV can differ, since a flatter band nearby can outweigh that state.", "The rest of the states lies in shells that aren't named, such as most elements' outer s, or in no orbital, as between the atoms. Most metals' empty p shells aren't projected on, so their neighbours' counts and shares take in part of that weight.", "The d shell of Pa is wide enough to take in part of the neighbours' states, so its weight in the filled states can be too high.", "These states are calculated without spin–orbit coupling, which would split Rb 4p.", "The remaining notes are on the crystal's structure and ground state.", "Few compounds of Pa have been made, so a missing competing phase is likelier than usual.", "A partly filled 5f shell has several states in r²SCAN, and a calculation can end in one that is up to 0.1 eV per atom above the lowest, with another gap and another ranking of the magnetic orders.", "r²SCAN puts the filled 5f levels of protactinium too high and the empty ones too low, so the real gap may be much wider than r²SCAN's, as it was by 1.5 to 2 eV in our tests of three dioxides.", "With spin–orbit coupling a gap in r²SCAN is usually too narrow, so it needn't be nearer the real one than the gap without.", "r²SCAN can choose the wrong magnetic order, or give one to a crystal that really has none."], "caution": "The crystal's structure or ground state is in some doubt; see the notes after the results.", "structure": {"cell": {"a": 5.409, "c": 9.566}, "sites": [["Rb", "2d", "1/3", "2/3", 0.352], ["Pa", "1a", 0, 0, 0], ["P", "2d", "1/3", "2/3", 0.8014], ["O", "2d", "1/3", "2/3", 0.6434], ["O", "6g", 0.0955, 0.3756, 0.8588]], "relaxed_in": "r²SCAN", "starting_structure": "a guess, made by putting other elements into another crystal's structure, and relaxing or resizing it with learned potentials"}, "values": {"filled_shells": {"Rb 4p": {"electrons_per_atom": 6.0, "centre_eV": -12.16, "lower_mark_eV": -12.3, "upper_mark_eV": -12.0}, "Pa 6d": {"electrons_per_atom": 1.4, "centre_eV": -7.12, "lower_mark_eV": -10.4, "upper_mark_eV": -4.6}, "Pa 5f": {"electrons_per_atom": 1.8, "centre_eV": -2.16, "lower_mark_eV": -7.3, "upper_mark_eV": 0.0}, "P 3p": {"electrons_per_atom": 1.0, "centre_eV": -8.03, "lower_mark_eV": -9.1, "upper_mark_eV": -6.1}, "O 2p": {"electrons_per_atom": 4.9, "centre_eV": -5.76, "lower_mark_eV": -8.9, "upper_mark_eV": -3.8}}, "shares_within_0.3_eV_of_the_valence_band_top_percent": {"Pa 5f": 100}, "shares_within_0.3_eV_of_the_conduction_band_bottom_percent": {"Pa 5f": 91, "O 2p": 4, "P 3p": 1, "the rest": 3}, "shares_of_the_highest_filled_state_percent": {"Pa 5f": 100}, "shares_of_the_lowest_empty_state_percent": {"Pa 5f": 88, "O 2p": 3, "P 3p": 1, "the rest": 7}, "other_spins_edge_below_the_valence_band_top_eV": 3.58, "other_spins_edge_above_the_conduction_band_bottom_eV": 0.23, "top_and_bottom_have_opposite_spins": false}, "ground_state": {"method": "r²SCAN", "program": "our DFT code", "energy_above_hull_meV_per_atom": 0, "magnetic_order": "ferromagnetic", "kind_of_order_is_decided_in_this_method": false}, "notes_on_the_results": {"notes": ["The highest energy at which Rb 4p holds most of the states is −12.04 eV, and the next band begins 0.85 eV above that.", "The remaining notes are on the crystal's structure and ground state.", "The ground state's moments on protactinium are the spins alone, without the orbital moments that spin–orbit coupling brings. The real moments on protactinium, and their order, may be quite different, or they may vanish.", "The magnetic order is undecided, since the lowest states are too close to rank with confidence."]}, "run_times": {"this_property": ["Our DFT code, r²SCAN single point with density of states (13 atoms, 108 k-points, 864-point k-mesh for the density of states, spin-polarised): 22 s on 16 vCPUs (AMD EPYC)."]}}